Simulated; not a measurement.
{"formula": "CuSbO3F", "space_group": "P-1", "property": "effective masses", "method": {"name": "r²SCAN without spin–orbit coupling or phonons, as the bare bands' conductivity masses, averaged over each edge's carriers at 300 K", "program": "The DFT code and BoltzTraP2 26.3.1", "known_error": "We have no test on magnets or on bands as narrow as its holes', whose masses depend strongly on the functional, and whose real carriers often hop as small polarons."}, "notes": ["A carrier's mass is the harmonic mean over directions.", "The distance to the next band is the least at one k-point, among the states within 0.1 eV of the edge.", "The moments are held in their order, which a real crystal may have lost at 300 K. Another order, even of nearly the same energy, can halve or double a heavy mass.", "The remaining notes are on the crystal's structure and ground state.", "r²SCAN can choose the wrong magnetic order, or give one to a crystal that really has none."], "caution": "Some of these results are doubtful; see the notes after them.", "structure": {"cell": {"a": 3.876, "b": 6.641, "c": 6.664, "alpha": 59.33, "beta": 83.22, "gamma": 79.62}, "sites": [["Cu", "2i", 0.2298, 0.3465, 0.2003], ["Sb", "2i", 0.2404, 0.185, 0.7784], ["O", "2i", 0.1688, 0.4036, 0.894], ["O", "2i", 0.2483, 0.9101, 0.1338], ["O", "2i", 0.2917, 0.371, 0.4567], ["F", "2i", 0.3428, 0.8952, 0.7368]], "relaxed_in": "r²SCAN", "starting_structure": "a calculated one from the Open Quantum Materials Database"}, "values": {"electron_mass_mₑ": 0.38, "electron_masses_by_direction_mₑ": {"at 15° from the normal to the bc plane": 0.35, "at 15° from the normal to the ab plane": 0.38, "at 16° from b": 0.4}, "electron_density_of_states_mass_mₑ": 0.36, "effective_density_of_conduction_states_at_300_K_per_cm3": 5.5e+18, "distance_to_the_next_conduction_band_of_its_spin_eV": 0.35, "hole_mass_mₑ": 16, "hole_masses_by_direction_mₑ": {"at 6° from c": 8.7, "at 7° from the normal to the ac plane": 22, "at 5° from a": 50}, "hole_density_of_states_mass_mₑ": 13, "effective_density_of_valence_states_at_300_K_per_cm3": 1.1e+21, "distance_to_the_next_valence_band_of_its_spin_eV": 0.05}, "ground_state": {"method": "r²SCAN", "program": "dft", "energy_above_hull_meV_per_atom": 112, "magnetic_order": "antiferromagnetic"}, "notes_on_the_results": {"notes": ["The gap of these bands, 1.33 eV, is well under HSE06's, 2.74, but HSE06 can overstate the gaps of such compounds, so either may be the nearer.", "The magnetic cell is twice as large as the crystal's primitive cell. That folds the bands, so the next band can be the same one, brought from another wavevector.", "The remaining notes are on the crystal's structure and ground state.", "Without a U, the gap in r²SCAN of a compound with moments on an open d shell can be several times too narrow."]}, "run_times": {"this_property": ["r²SCAN single point with band energies, 5 runs (24 atoms, 150 k-points, spin-polarised): from 42 s (bands at 106 k-points) to 93 s (bands at 320 k-points) on 16 vCPUs (AMD EPYC), summing to 5.5 min.", "BoltzTraP2, band interpolation and Boltzmann transport (24 atoms, 14 bands, 548 irreducible k-points): 13 s on 4 vCPUs (AMD EPYC).", "Together these used 90 vCPU-minutes."]}}